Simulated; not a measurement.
{"formula": "NaMn2Cl5", "space_group": "Cmcm", "property": "magnetic ground state among collinear orders", "method": {"name": "r²SCAN+U+rVV10 (U = 1.7 eV on Mn)", "program": "dft", "known_error": "On oxides and halides with a U in our tests, it told rightly whether a magnet has a net moment or is an antiferromagnet in 158 of 184, missed measured ordered moments by 0.3 μB on average, and gave an order to 10 of 11 that really have none. Its competing phases and elements may have used any of our builds. Put on one zero, their energies agreed within 0.13 meV per atom in nine of ten, but about one magnetic run in fifty ended in another state."}, "notes": ["The moments are spins alone, and a site's is that within a sphere whose radius is about 0.4 of its atom's shortest bond.", "A label such as Cl2 counts that element's sites, in the structure's order.", "In our tests on five chlorides and bromides, the gap in r²SCAN with a U was up to 1.5 eV too narrow."], "caution": "Some of these results are doubtful; see the notes after them.", "structure": {"cell": {"a": 4.178, "b": 13.818, "c": 15.651}, "sites": [["Na", "4c", 0, 0.0723, 0.25], ["Mn", "8f", 0, 0.2152, 0.6033], ["Cl", "4c", 0, 0.7054, 0.25], ["Cl", "8f", 0, 0.0521, 0.6229], ["Cl", "8f", 0, 0.1966, 0.0706]], "relaxed_in": "r²SCAN+U+rVV10 (U = 1.7 eV on Mn)", "starting_structure": "a calculated one from the Alexandria database"}, "values": {"magnetic_order": "antiferromagnetic", "kind_of_order_is_decided_in_this_method": true, "net_moment_μB_per_formula_unit": 0.0, "site_moments_μB": {"Mn": [4.28, -4.28], "Cl2": [0.04, -0.04]}, "list_of_orders": [{"order": "the ground state's order (spins opposed in half of the Mn–Mn pairs at 3.97 Å, all at 4.59 Å and all at 6.77 Å)", "energy_meV_per_magnetic_atom": -15.7}, {"order": "spins opposed in half of the Mn–Mn pairs at 3.97 Å, all at 4.59 Å and none at 6.77 Å", "energy_meV_per_magnetic_atom": -15.6}, {"order": "spins opposed in half of the Mn–Mn pairs at 3.97 Å, none at 4.59 Å and all at 6.77 Å", "energy_meV_per_magnetic_atom": -11.1}, {"order": "spins opposed in half of the Mn–Mn pairs at 3.97 Å, none at 4.59 Å and none at 6.77 Å", "energy_meV_per_magnetic_atom": -11.1}, {"order": "spins opposed in all of the Mn–Mn pairs at 3.97 Å, all at 4.59 Å and none at 6.77 Å", "energy_meV_per_magnetic_atom": -4.8}, {"order": "parallel spins", "energy_meV_per_magnetic_atom": 0}]}, "ground_state": {"method": "r²SCAN+U+rVV10", "program": "dft", "energy_above_hull_meV_per_atom": 143}, "notes_on_the_results": {"notes": ["By their coarse meshes of k-points, the list's energies can be several meV off.", "Spins are opposed in half of the Mn–Mn pairs at 3.97 Å and in all at 4.18 Å.", "This is the lowest state found from 13 collinear starts. The list's distances and energies, per Mn, are from rougher runs with fewer k-points, on the structure relaxed from parallel spins. With the full k-points, and relaxed only where that promised a gain, this state lies 15.6 meV per Mn below parallel spins. Relaxing this order promised next to no gain, so its structure is the one to which the parallel start relaxed. The list leaves out further states, from −5.6 up."]}}